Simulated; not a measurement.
{"material": "amorphous In₆₆Sn₃₄ oxide", "family": "amorphous oxide semiconductors", "design": {"base": "In", "second": "Sn", "second_percent": 34, "third": null, "third_percent": 0, "fourth": null, "fourth_percent": 0}, "nominal_atomic_percent": {"In": 24.72, "O": 62.55, "Sn": 12.73}, "method": "One cell of this glass, which learned potentials quenched from the melt and DFT then relaxed. One cell's values scatter about the glass's. Springs kept the hot anions from pairing. So fast a quench leaves more disorder than a real glass has, and the composition may really crystallise or unmix. VASP then calculated the cells in r²SCAN+rVV10 at one k-point, without spin. A cell counts as relaxed if no force is over 0.15 eV/Å. A learned potential proposes how the ions follow a strain or a field, and directions in which it slides are pinned. That can leave one cell's modulus a fifth too high. The moduli are Voigt's averages, an upper bound. Neighbours are counted within 1.32 times the cation's usual distance to its three nearest anions, and their means are over the cations. The mean bond length averages each kind of bond's median. The formation energy is from the elements' crystals and molecules, whose runs had their own cutoff and k-meshes, with no correction. The electrons' responses are plain r²SCAN's. The spectrum is of independent electrons on a finer mesh, with the empty bands raised by HSE06's shift. Tauc's line is fitted where α is 30,000 to 200,000 per cm, and no gap is given where it ends well below the cells' lowest transitions. The index is at 633 nm, from ε∞ in a finite field, with that spectrum's dispersion.", "check_against_measurements": {"summary": "Against measurements on dense films and bulk glasses of oxides and oxynitrides, this method's mean error, and its root-mean-square error in a change, were: density 1% low and 5% (45 cases); Young's modulus 18% low and 21% (29 cases); index 1% high and 3% (34 cases); dielectric constant κ 3% low and 37% (76 cases); Tauc gap 13% low and 23% (31 cases, and 1 with no value). Over amorphous materials of all sorts, they were 1% high and 2% for 50 bond lengths, and 1% high and 13% for 53 coordination numbers. No formation energy or thermal conductivity was compared.", "properties": {"density": {"bar": "met", "least_change_taken_as_resolved": "12%"}, "Young's modulus": {"bar": "missed, with an error in a change of 21% (23% among films), against a bar of 11% and 64% for predicting no change", "least_change_taken_as_resolved": "26%"}, "refractive index": {"bar": "missed, with an error in a change of 4.1% among films, against a bar of 3.5% and 19% for predicting no change", "least_change_taken_as_resolved": "7%"}, "dielectric constant κ": {"bar": "missed, with an error in a change of 37% (45% among films), against a bar of 15% and 90% for predicting no change", "least_change_taken_as_resolved": "57%"}, "mean bond length": {"bar": "missed, with an error in a change of 2.7% among films, against a bar of 2% and 22% for predicting no change", "least_change_taken_as_resolved": "4%"}, "mean coordination number": {"bar": "missed, with an error in a change of 13% (15% among films), against a bar of 10% and 69% for predicting no change", "least_change_taken_as_resolved": "17%"}}}, "atoms_in_the_cell": {"In": 24, "O": 60, "Sn": 12}, "density_g_per_cm3": 6.866, "youngs_modulus_gpa": 112.041, "mean_coordination": 5.75, "mean_bond_length_angstrom": 2.128, "formation_energy_ev_per_atom": -1.795, "bulk_modulus_gpa": 126.96, "shear_modulus_gpa": 41.407, "failures": [], "structure_from_the_learned_potential": {"cubic_cell_side_angstrom": 10.758, "positions_angstrom": {"In": [[3.258, 6.973, 3.895], [5.567, 9.348, 8.902], [8.826, 0.772, 2.469], [0.262, 1.435, 7.737], [2.529, 3.846, 9.318], [0.308, 7.957, 5.408], [3.953, 0.935, 0.041], [8.035, 4.788, 4.017], [0.126, 2.446, 3.938], [0.502, 0.666, 0.251], [5.491, 4.751, 1.26], [5.624, 1.128, 3.378], [0.068, 8.409, 2.033], [5.694, 8.925, 1.822], [8.558, 9.875, 7.236], [2.874, 7.496, 0.466], [0.023, 6.857, 8.779], [8.047, 4.05, 8.657], [3.026, 6.707, 6.973], [2.103, 9.539, 8.543], [8.326, 8.933, 10.287], [0.248, 4.59, 6.394], [8.004, 7.024, 6.829], [8.326, 6.062, 0.764]], "O": [[4.327, 7.448, 8.357], [9.925, 7.112, 3.5], [6.637, 7.707, 9.725], [4.134, 5.081, 2.953], [4.813, 0.012, 7.401], [1.526, 7.829, 9.791], [1.411, 8.063, 7.18], [3.693, 9.726, 9.952], [1.584, 0.933, 3.892], [10.033, 6.36, 6.781], [1.79, 0.171, 6.904], [6.596, 3.507, 4.827], [8.6, 2.692, 10.211], [9.695, 7.644, 0.406], [4.492, 4.265, 8.599], [9.321, 9.636, 2.993], [1.422, 9.781, 1.3], [9.671, 5.174, 9.69], [9.916, 4.906, 1.687], [6.571, 0.733, 5.229], [1.446, 6.16, 4.885], [7.344, 7.637, 1.957], [9.346, 0.859, 6.634], [6.685, 8.803, 6.905], [4.098, 5.646, 5.567], [7.29, 4.811, 2.168], [9.14, 8.217, 8.41], [7.584, 10.546, 8.922], [9.135, 0.035, 0.441], [6.855, 4.994, 10.334], [1.629, 5.233, 7.94], [10.039, 4.45, 4.43], [10.405, 2.097, 1.696], [3.15, 1.858, 8.94], [3.945, 0.018, 4.566], [0.551, 2.616, 9.456], [0.385, 10.589, 9.139], [6.913, 5.546, 7.692], [6.488, 9.984, 0.285], [9.088, 8.687, 5.571], [2.267, 1.477, 1.171], [6.325, 9.302, 3.855], [5.667, 1.583, 9.827], [1.049, 2.629, 5.99], [4.413, 6.175, 0.135], [6.829, 2.536, 7.608], [4.404, 0.046, 1.981], [3.926, 8.214, 5.514], [1.538, 8.789, 3.863], [3.776, 8.284, 2.264], [8.876, 2.044, 4.14], [1.557, 3.849, 3.308], [1.657, 4.244, 0.449], [1.602, 6.75, 2.051], [4.028, 2.516, 3.535], [7.004, 1.497, 1.838], [9.182, 3.516, 6.913], [7.427, 6.594, 4.822], [4.345, 3.139, 0.725], [4.039, 2.626, 6.198]], "Sn": [[2.636, 10.196, 2.899], [5.542, 6.045, 9.133], [8.102, 8.208, 3.784], [5.316, 9.673, 5.684], [7.428, 1.065, 10.548], [10.374, 3.65, 0.185], [4.644, 4.016, 4.736], [2.669, 1.289, 5.568], [7.897, 2.141, 5.947], [4.924, 2.164, 8.021], [2.814, 3.291, 1.922], [0.44, 5.542, 3.131]]}}, "structure_relaxed_by_dft": {"cubic_cell_side_angstrom": 10.752, "positions_angstrom": {"In": [[3.258, 6.964, 3.891], [5.564, 9.345, 8.894], [8.821, 0.776, 2.465], [0.274, 1.437, 7.734], [2.523, 3.857, 9.321], [0.305, 7.956, 5.405], [3.95, 0.933, 0.044], [8.041, 4.778, 4.013], [0.129, 2.443, 3.939], [0.498, 0.662, 0.249], [5.485, 4.753, 1.262], [5.624, 1.128, 3.375], [0.071, 8.404, 2.025], [5.694, 8.922, 1.819], [8.565, 9.868, 7.238], [2.874, 7.519, 0.466], [0.021, 6.85, 8.779], [8.034, 4.051, 8.649], [3.021, 6.708, 6.972], [2.11, 9.533, 8.533], [8.328, 8.928, 10.286], [0.244, 4.592, 6.391], [7.995, 7.017, 6.823], [8.322, 6.056, 0.762]], "O": [[4.33, 7.462, 8.352], [9.914, 7.103, 3.49], [6.635, 7.696, 9.734], [4.156, 5.096, 2.963], [4.799, 0.011, 7.398], [1.535, 7.82, 9.772], [1.411, 8.064, 7.169], [3.691, 9.709, 9.964], [1.584, 0.929, 3.888], [10.02, 6.362, 6.771], [1.797, 0.165, 6.899], [6.593, 3.505, 4.825], [8.591, 2.692, 10.206], [9.702, 7.63, 0.395], [4.484, 4.269, 8.594], [9.318, 9.631, 2.978], [1.435, 9.771, 1.288], [9.659, 5.169, 9.686], [9.912, 4.905, 1.687], [6.561, 0.73, 5.236], [1.442, 6.16, 4.885], [7.35, 7.638, 1.948], [9.345, 0.867, 6.645], [6.686, 8.8, 6.904], [4.06, 5.614, 5.581], [7.286, 4.811, 2.169], [9.137, 8.21, 8.411], [7.58, 10.551, 8.911], [9.136, 0.034, 0.44], [6.843, 4.981, 10.33], [1.616, 5.238, 7.947], [10.041, 4.44, 4.426], [10.403, 2.103, 1.703], [3.135, 1.864, 8.936], [3.94, 0.01, 4.567], [0.55, 2.607, 9.459], [0.385, 10.579, 9.129], [6.892, 5.547, 7.687], [6.488, 9.98, 0.281], [9.086, 8.701, 5.559], [2.261, 1.469, 1.174], [6.333, 9.296, 3.852], [5.659, 1.578, 9.818], [1.059, 2.633, 5.991], [4.392, 6.167, 0.132], [6.819, 2.541, 7.601], [4.405, 0.048, 1.982], [3.954, 8.192, 5.501], [1.529, 8.792, 3.861], [3.779, 8.283, 2.27], [8.868, 2.032, 4.145], [1.567, 3.85, 3.315], [1.648, 4.236, 0.458], [1.612, 6.743, 2.046], [4.018, 2.512, 3.532], [6.999, 1.503, 1.83], [9.165, 3.526, 6.9], [7.432, 6.588, 4.814], [4.34, 3.138, 0.722], [4.047, 2.618, 6.187]], "Sn": [[2.64, 10.188, 2.898], [5.531, 6.044, 9.134], [8.103, 8.204, 3.779], [5.319, 9.671, 5.682], [7.423, 1.065, 10.539], [10.36, 3.643, 0.187], [4.645, 4.015, 4.727], [2.668, 1.285, 5.564], [7.891, 2.134, 5.948], [4.913, 2.171, 8.018], [2.804, 3.277, 1.917], [0.446, 5.537, 3.127]]}}, "run_times": ["melt and quench on the learned potential PET-MAD-S 1.6, 6 runs (96 to 104 atoms): 5,874 to 13,411 s each on 4 vCPUs (Intel Xeon).", "r²SCAN+rVV10 relaxation in VASP, 6 runs (96 to 104 atoms): 493 to 1,418 s each on 16 vCPUs (AMD EPYC, Intel Xeon).", "r²SCAN response to a field in VASP, 4 runs (96 to 104 atoms): 1,065 to 3,998 s each on 16 vCPUs (AMD EPYC, Intel Xeon).", "r²SCAN+rVV10 force constants in VASP, 4 runs (96 to 104 atoms): 883 to 1,338 s each on 16 vCPUs (AMD EPYC, Intel Xeon).", "r²SCAN+rVV10 elastic constants in VASP, 6 runs (96 to 104 atoms): 1,521 to 2,389 s each on 16 vCPUs (AMD EPYC, Intel Xeon).", "HSE06 levels in VASP, 4 runs (96 to 104 atoms): 200 to 479 s each on 16 vCPUs (AMD EPYC, Intel Xeon).", "r²SCAN optical spectrum in VASP, 4 runs (96 to 104 atoms): 1,059 to 2,260 s each on 16 vCPUs (AMD EPYC, Intel Xeon)."]}